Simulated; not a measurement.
{"material": "β-Ga₂O₃/β-Al₁.₅In₀.₅O₃ on β-Al₀.₇₅In₀.₂₅GaO₃(010)", "family": "junctions of β-Ga₂O₃'s alloys", "design": {"substrate": "beta-Al0.75In0.25GaO3", "face": "010", "first": "beta-Ga2O3", "second": "beta-Al1.5In0.5O3"}, "junction": "β-Ga₂O₃/β-Al₁.₅In₀.₅O₃ on β-Al₀.₇₅In₀.₂₅GaO₃(010)", "structure": "β-gallia", "substrate": "β-Al₀.₇₅In₀.₂₅GaO₃", "face": "(010)", "method": {"program": "dft", "version": "0.2.0 for most permittivities and relaxations of superlattices", "settings": "PAW at 520 eV. Each layer is relaxed in r²SCAN as a strained bulk crystal. Its band edges are those of a dielectric-dependent hybrid, which is PBE0 with its share of exact exchange set once to the inverse of the layer's electronic permittivity in r²SCAN. r²SCAN adds the shifts from a finer k-mesh and from spin–orbit coupling. The potentials at the atoms of an r²SCAN superlattice line up the two layers, whose middles are held while the interfaces relax, and the barriers are the mean of its two interfaces'."}, "check_against_measurements": {"summary": "The barrier for electrons was compared with 10 measured junctions of β-(Al,Ga)₂O₃ on β-Ga₂O₃ (Bhuiyan et al., 2020, 2021 and 2023; Wakabayashi et al., 2018), each a valence offset from photoemission plus measured gaps, with up to 52% Al, which was rounded to eighths. Its mean error was 0.07 eV in a value and 0.12 eV in a change between two junctions, but nine of the ten come from one laboratory and are uncertain by 0.15 to 0.2 eV, and four are on (100), which isn't offered here since its calculated value depends by up to 0.2 eV on where the alloy's cell is cut. The barrier for holes, on which the type of alignment rests, failed its check, and the face's effect, alloys with In or more Al, other substrates and the gaps are unchecked.", "properties": {"barrier for electrons": {"bar": "met", "least_change_taken_as_resolved": "0.2 eV"}}, "failed": {"barrier for holes": "an error in a change of 0.133 eV, against a bar of 0.06 and 0.125 for predicting no change"}}, "warnings": "An alloy is one small ordered cell, the interfaces are undoped, and the atoms don't vibrate. Whether a layer could be grown, or would relax its strain, separate or take another structure, is untested.", "definitions": "The barrier for electrons is the second layer's conduction edge less the first's, and that for holes is the first's valence edge less the second's. Of the four methods, the last is the result, and the only one that the check against measurements speaks of. The substrate only sets the lattice in the plane. Strain is positive under tension, against a lattice that in an alloy is interpolated linearly between calculated ones.", "barriers_from_the_first_layer_into_the_second_eV": {"r²SCAN": {"electrons": 0.774, "holes": -0.121}, "HSE06": {"electrons": 0.648, "holes": -0.086}, "dielectric-dependent hybrid": {"electrons": 0.81, "holes": 0.236}, "that hybrid with spin–orbit coupling": {"electrons": 0.811, "holes": 0.237}}, "calculated_alignment": "straddling (type I)", "layers": [{"material": "β-Ga₂O₃", "is_an_ordered_model_of_an_alloy": false, "strains_along_the_cell_vectors_in_the_plane_percent": [-0.33, 0.11], "principal_strains_in_the_plane_percent": [-0.44, 0.4], "strain_along_the_growth_percent": -0.03, "mean_bonds_A": {"Ga–O": 1.997, "Ga–O in tetrahedra": 1.843}, "electronic_permittivity_r2scan": 3.77, "share_of_exact_exchange": 0.265, "orbitals_of_the_edges_r2scan": {"valence": {"O 2p": 0.986, "Ga 4p": 0.005, "Ga 3d": 0.007}, "conduction": {"O 2s": 0.319, "O 2p": 0.01, "Ga 4s": 0.66, "Ga 4p": 0.011}}, "gap_eV": {"r²SCAN": 3.032, "HSE06": 4.18, "dielectric-dependent hybrid": 5.05, "that hybrid with spin–orbit coupling": 5.05}, "structure_before_relaxing_A": {"symbols": ["O", "O", "O", "O", "O", "O", "O", "O", "O", "O", "O", "O", "Ga", "Ga", "Ga", "Ga", "Ga", "Ga", "Ga", "Ga"], "cell": [[5.79, 0.0, 0.0], [-2.845791, 11.933369, 0.0], [0.0, 0.0, 3.039416]], "positions": [[0.167344, 1.969006, 0.0], [2.767448, 2.064473, 0.0], [0.076518, 5.918951, 0.0], [2.867691, 6.014418, 0.0], [0.176761, 9.868896, 0.0], [2.776865, 9.964363, 0.0], [4.290587, 0.047733, 1.519708], [1.599656, 3.902212, 1.519708], [4.19976, 3.997679, 1.519708], [-1.255551, 7.93569, 1.519708], [1.344553, 8.031157, 1.519708], [-1.346378, 11.885636, 1.519708], [3.004371, 4.057345, 0.0], [-0.060162, 7.876024, 0.0], [1.362733, 1.909339, 1.519708], [1.581476, 10.02403, 1.519708], [4.346929, 1.074003, 0.0], [-1.40272, 10.859366, 0.0], [0.020176, 4.892681, 1.519708], [2.924033, 7.040688, 1.519708]]}, "structure_after_relaxing_A": {"symbols": ["O", "O", "O", "O", "O", "O", "O", "O", "O", "O", "O", "O", "Ga", "Ga", "Ga", "Ga", "Ga", "Ga", "Ga", "Ga"], "cell": [[5.79, 0.0, 0.0], [-2.845791, 11.933369, 0.0], [0.0, 0.0, 3.038035]], "positions": [[0.162086, 1.958641, 0.0], [2.771233, 2.069643, 0.0], [0.070101, 5.927325, 0.0], [2.874108, 6.006044, 0.0], [0.172976, 9.863726, 0.0], [2.782123, 9.974728, 0.0], [4.297003, 0.039359, 1.519018], [1.595871, 3.897042, 1.519018], [4.205018, 4.008044, 1.519018], [-1.260809, 7.925326, 1.519018], [1.348338, 8.036327, 1.519018], [-1.352794, 11.89401, 1.519018], [2.997761, 4.069268, 0.0], [-0.053552, 7.864101, -0.0], [1.369343, 1.897417, 1.519018], [1.574866, 10.035952, 1.519018], [4.347691, 1.07233, 0.0], [-1.403482, 10.861039, -0.0], [0.019413, 4.894355, 1.519018], [2.924796, 7.039014, 1.519018]]}}, {"material": "β-Al₁.₅In₀.₅O₃", "is_an_ordered_model_of_an_alloy": true, "strains_along_the_cell_vectors_in_the_plane_percent": [0.31, -0.12], "principal_strains_in_the_plane_percent": [-0.41, 0.43], "strain_along_the_growth_percent": 0.57, "mean_bonds_A": {"In–O": 2.139, "Al–O": 1.97, "Al–O in tetrahedra": 1.775}, "electronic_permittivity_r2scan": 3.22, "share_of_exact_exchange": 0.311, "orbitals_of_the_edges_r2scan": {"valence": {"O 2p": 0.969, "Al 3p": 0.02}, "conduction": {"O 2s": 0.283, "O 2p": 0.092, "In 5s": 0.317, "In 5p": 0.021, "Al 3s": 0.279, "Al 3p": 0.008}}, "gap_eV": {"r²SCAN": 3.684, "HSE06": 4.742, "dielectric-dependent hybrid": 6.096, "that hybrid with spin–orbit coupling": 6.098}, "structure_before_relaxing_A": {"symbols": ["O", "O", "O", "O", "O", "O", "O", "O", "O", "O", "O", "O", "In", "In", "Al", "Al", "Al", "Al", "Al", "Al"], "cell": [[5.79, 0.0, 0.0], [-2.845791, 11.933369, 0.0], [0.0, 0.0, 3.034759]], "positions": [[0.167344, 1.969006, 0.0], [2.767448, 2.064473, 0.0], [0.076518, 5.918951, 0.0], [2.867691, 6.014418, 0.0], [0.176761, 9.868896, 0.0], [2.776865, 9.964363, 0.0], [4.290587, 0.047733, 1.51738], [1.599656, 3.902212, 1.51738], [4.19976, 3.997679, 1.51738], [-1.255551, 7.93569, 1.51738], [1.344553, 8.031157, 1.51738], [-1.346378, 11.885636, 1.51738], [3.004371, 4.057345, 0.0], [-0.060162, 7.876024, 0.0], [1.362733, 1.909339, 1.51738], [1.581476, 10.02403, 1.51738], [4.346929, 1.074003, 0.0], [-1.40272, 10.859366, 0.0], [0.020176, 4.892681, 1.51738], [2.924033, 7.040688, 1.51738]]}, "structure_after_relaxing_A": {"symbols": ["O", "O", "O", "O", "O", "O", "O", "O", "O", "O", "O", "O", "In", "In", "Al", "Al", "Al", "Al", "Al", "Al"], "cell": [[5.79, 0.0, 0.0], [-2.845791, 11.933369, 0.0], [0.0, 0.0, 3.052324]], "positions": [[0.156645, 1.754479, 0.0], [2.727797, 1.863945, 0.0], [0.118083, 5.715663, 0.0], [2.826126, 6.217707, 0.0], [0.216412, 10.069424, 0.0], [2.787564, 10.178891, 0.0], [4.303609, 0.102763, 1.526162], [1.419674, 3.705602, 1.526162], [4.312826, 3.969108, 1.526162], [-1.368617, 7.964261, 1.526162], [1.524535, 8.227767, 1.526162], [-1.3594, 11.830606, 1.526162], [2.923534, 4.038827, 0.0], [0.020675, 7.894542, 0.0], [1.307584, 1.736019, 1.526162], [1.636625, 10.19735, 1.526162], [4.329002, 1.004935, 0.0], [-1.384793, 10.928434, -0.0], [0.027116, 4.802982, 1.526162], [2.917093, 7.130387, 1.526162]]}}], "superlattice": {"thicknesses_A": {"β-Al₁.₅In₀.₅O₃": 10.7, "β-Ga₂O₃": 10.6}, "atoms_held": [2, 5, 9, 12, 16, 19, 22, 25, 29, 32, 36, 39, 44, 47, 50, 53, 58, 61, 64, 67, 71, 74, 78, 81, 85, 88, 93, 96, 100, 103, 107, 110, 113, 116, 121, 124, 127, 130, 135, 138], "structure_before_relaxing_A": {"symbols": ["O", "O", "O", "O", "O", "O", "O", "O", "O", "O", "O", "O", "O", "O", "O", "O", "O", "O", "O", "O", "O", "O", "O", "O", "O", "O", "O", "O", "O", "O", "O", "O", "O", "O", "O", "O", "O", "O", "O", "O", "O", "O", "In", "In", "In", "In", "In", "In", "In", "Al", "Al", "Al", "Al", "Al", "Al", "Al", "Al", "Al", "Al", "Al", "Al", "Al", "Al", "Al", "Al", "Al", "Al", "Al", "Al", "Al", "O", "O", "O", "O", "O", "O", "O", "O", "O", "O", "O", "O", "O", "O", "O", "O", "O", "O", "O", "O", "O", "O", "O", "O", "O", "O", "O", "O", "O", "O", "O", "O", "O", "O", "O", "O", "O", "O", "O", "O", "O", "O", "Ga", "Ga", "Ga", "Ga", "Ga", "Ga", "Ga", "Ga", "Ga", "Ga", "Ga", "Ga", "Ga", "Ga", "Ga", "Ga", "Ga", "Ga", "Ga", "Ga", "Ga", "Ga", "Ga", "Ga", "Ga", "Ga", "Ga", "Ga"], "cell": [[5.79, 0.0, 0.0], [-2.845791, 11.933369, 0.0], [0.0, 0.0, 21.316256]], "positions": [[0.156645, 1.754479, 0.0], [0.156645, 1.754479, 3.052324], [0.156645, 1.754479, 6.104648], [0.156645, 1.754479, 9.156972], [2.727797, 1.863945, 3.052324], [2.727797, 1.863945, 6.104648], [2.727797, 1.863945, 9.156972], [0.118083, 5.715663, 0.0], [0.118083, 5.715663, 3.052324], [0.118083, 5.715663, 6.104648], [0.118083, 5.715663, 9.156972], [2.826126, 6.217707, 3.052324], [2.826126, 6.217707, 6.104648], [2.826126, 6.217707, 9.156972], [0.216412, 10.069424, 0.0], [0.216412, 10.069424, 3.052324], [0.216412, 10.069424, 6.104648], [0.216412, 10.069424, 9.156972], [2.787564, 10.178891, 3.052324], [2.787564, 10.178891, 6.104648], [2.787564, 10.178891, 9.156972], [4.303609, 0.102763, 1.526162], [4.303609, 0.102763, 4.578486], [4.303609, 0.102763, 7.63081], [1.419674, 3.705602, 1.526162], [1.419674, 3.705602, 4.578486], [1.419674, 3.705602, 7.63081], [1.419674, 3.705602, 10.683134], [4.312826, 3.969108, 1.526162], [4.312826, 3.969108, 4.578486], [4.312826, 3.969108, 7.63081], [-1.368617, 7.964261, 1.526162], [-1.368617, 7.964261, 4.578486], [-1.368617, 7.964261, 7.63081], [-1.368617, 7.964261, 10.683134], [1.524535, 8.227767, 1.526162], [1.524535, 8.227767, 4.578486], [1.524535, 8.227767, 7.63081], [-1.3594, 11.830606, 1.526162], [-1.3594, 11.830606, 4.578486], [-1.3594, 11.830606, 7.63081], [-1.3594, 11.830606, 10.683134], [2.923534, 4.038827, 0.0], [2.923534, 4.038827, 3.052324], [2.923534, 4.038827, 6.104648], [2.923534, 4.038827, 9.156972], [0.020675, 7.894542, 3.052324], [0.020675, 7.894542, 6.104648], [0.020675, 7.894542, 9.156972], [1.307584, 1.736019, 1.526162], [1.307584, 1.736019, 4.578486], [1.307584, 1.736019, 7.63081], [1.636625, 10.19735, 1.526162], [1.636625, 10.19735, 4.578486], [1.636625, 10.19735, 7.63081], [1.636625, 10.19735, 10.683134], [4.329002, 1.004935, 0.0], [4.329002, 1.004935, 3.052324], [4.329002, 1.004935, 6.104648], [4.329002, 1.004935, 9.156972], [-1.384793, 10.928434, 3.052324], [-1.384793, 10.928434, 6.104648], [-1.384793, 10.928434, 9.156972], [0.027116, 4.802982, 1.526162], [0.027116, 4.802982, 4.578486], [0.027116, 4.802982, 7.63081], [2.917093, 7.130387, 1.526162], [2.917093, 7.130387, 4.578486], [2.917093, 7.130387, 7.63081], [2.917093, 7.130387, 10.683134], [0.162086, 1.958641, 12.202151], [0.162086, 1.958641, 15.240186], [0.162086, 1.958641, 18.278221], [2.771233, 2.069643, 12.202151], [2.771233, 2.069643, 15.240186], [2.771233, 2.069643, 18.278221], [2.771233, 2.069643, -0.0], [0.070101, 5.927325, 12.202151], [0.070101, 5.927325, 15.240186], [0.070101, 5.927325, 18.278221], [2.874108, 6.006044, 12.202151], [2.874108, 6.006044, 15.240186], [2.874108, 6.006044, 18.278221], [2.874108, 6.006044, -0.0], [0.172976, 9.863726, 12.202151], [0.172976, 9.863726, 15.240186], [0.172976, 9.863726, 18.278221], [2.782123, 9.974728, 12.202151], [2.782123, 9.974728, 15.240186], [2.782123, 9.974728, 18.278221], [2.782123, 9.974728, -0.0], [4.297003, 0.039359, 10.683134], [4.297003, 0.039359, 13.721169], [4.297003, 0.039359, 16.759204], [4.297003, 0.039359, 19.797239], [1.595871, 3.897042, 13.721169], [1.595871, 3.897042, 16.759204], [1.595871, 3.897042, 19.797239], [4.205018, 4.008044, 10.683134], [4.205018, 4.008044, 13.721169], [4.205018, 4.008044, 16.759204], [4.205018, 4.008044, 19.797239], [-1.260809, 7.925326, 13.721169], [-1.260809, 7.925326, 16.759204], [-1.260809, 7.925326, 19.797239], [1.348338, 8.036327, 10.683134], [1.348338, 8.036327, 13.721169], [1.348338, 8.036327, 16.759204], [1.348338, 8.036327, 19.797239], [-1.352794, 11.89401, 13.721169], [-1.352794, 11.89401, 16.759204], [-1.352794, 11.89401, 19.797239], [2.997761, 4.069268, 12.202151], [2.997761, 4.069268, 15.240186], [2.997761, 4.069268, 18.278221], [-0.053552, 7.864101, 12.202151], [-0.053552, 7.864101, 15.240186], [-0.053552, 7.864101, 18.278221], [-0.053552, 7.864101, -0.0], [1.369343, 1.897417, 10.683134], [1.369343, 1.897417, 13.721169], [1.369343, 1.897417, 16.759204], [1.369343, 1.897417, 19.797239], [1.574866, 10.035952, 13.721169], [1.574866, 10.035952, 16.759204], [1.574866, 10.035952, 19.797239], [4.347691, 1.07233, 12.202151], [4.347691, 1.07233, 15.240186], [4.347691, 1.07233, 18.278221], [-1.403482, 10.861039, 12.202151], [-1.403482, 10.861039, 15.240186], [-1.403482, 10.861039, 18.278221], [-1.403482, 10.861039, -0.0], [0.019413, 4.894355, 10.683134], [0.019413, 4.894355, 13.721169], [0.019413, 4.894355, 16.759204], [0.019413, 4.894355, 19.797239], [2.924796, 7.039014, 13.721169], [2.924796, 7.039014, 16.759204], [2.924796, 7.039014, 19.797239]]}, "structure_after_relaxing_A": {"symbols": ["O", "O", "O", "O", "O", "O", "O", "O", "O", "O", "O", "O", "O", "O", "O", "O", "O", "O", "O", "O", "O", "O", "O", "O", "O", "O", "O", "O", "O", "O", "O", "O", "O", "O", "O", "O", "O", "O", "O", "O", "O", "O", "In", "In", "In", "In", "In", "In", "In", "Al", "Al", "Al", "Al", "Al", "Al", "Al", "Al", "Al", "Al", "Al", "Al", "Al", "Al", "Al", "Al", "Al", "Al", "Al", "Al", "Al", "O", "O", "O", "O", "O", "O", "O", "O", "O", "O", "O", "O", "O", "O", "O", "O", "O", "O", "O", "O", "O", "O", "O", "O", "O", "O", "O", "O", "O", "O", "O", "O", "O", "O", "O", "O", "O", "O", "O", "O", "O", "O", "Ga", "Ga", "Ga", "Ga", "Ga", "Ga", "Ga", "Ga", "Ga", "Ga", "Ga", "Ga", "Ga", "Ga", "Ga", "Ga", "Ga", "Ga", "Ga", "Ga", "Ga", "Ga", "Ga", "Ga", "Ga", "Ga", "Ga", "Ga"], "cell": [[5.79, 0.0, 0.0], [-2.845791, 11.933369, 0.0], [0.0, 0.0, 21.316256]], "positions": [[0.124883, 1.809997, 0.080534], [0.146408, 1.770774, 3.069596], [0.156645, 1.754479, 6.104648], [0.120369, 1.813555, 9.092587], [2.729705, 1.885778, 3.058015], [2.727797, 1.863945, 6.104648], [2.749098, 1.898653, 9.104138], [0.103342, 5.88825, 0.071899], [0.136418, 5.726759, 3.07469], [0.118083, 5.715663, 6.104648], [0.100326, 5.736413, 9.09766], [2.869122, 6.253407, 3.038295], [2.826126, 6.217707, 6.104648], [2.861737, 6.247948, 9.161485], [0.198733, 9.907665, 0.062208], [0.208445, 10.050117, 3.051843], [0.216412, 10.069424, 6.104648], [0.202125, 10.033252, 9.166928], [2.787158, 10.134694, 3.059128], [2.787564, 10.178891, 6.104648], [2.782946, 10.119823, 9.144319], [4.293102, 0.060547, 1.549488], [4.303609, 0.102763, 4.578486], [4.300054, 0.07836, 7.619937], [1.43925, 3.749548, 1.51226], [1.419674, 3.705602, 4.578486], [1.440406, 3.718084, 7.643268], [1.537712, 3.821983, 10.784236], [4.355159, 3.987673, 1.517829], [4.312826, 3.969108, 4.578486], [4.308425, 3.966416, 7.64248], [-1.300567, 7.948837, 1.385779], [-1.368617, 7.964261, 4.578486], [-1.371521, 7.991639, 7.642557], [-1.335367, 7.913755, 10.841615], [1.465467, 8.16793, 1.463624], [1.524535, 8.227767, 4.578486], [1.504114, 8.219246, 7.642765], [-1.36348, 11.870698, 1.594538], [-1.3594, 11.830606, 4.578486], [-1.364189, 11.833184, 7.630243], [-1.355317, 11.839068, 10.620638], [2.991216, 4.047895, -0.037095], [2.9395, 4.072441, 3.033795], [2.923534, 4.038827, 6.104648], [2.960615, 4.083985, 9.204499], [0.00103, 7.874179, 3.01404], [0.020675, 7.894542, 6.104648], [-0.021001, 7.868922, 9.215118], [1.3172, 1.782237, 1.569933], [1.307584, 1.736019, 4.578486], [1.324943, 1.756307, 7.610064], [1.586397, 10.131856, 1.567813], [1.636625, 10.19735, 4.578486], [1.629752, 10.166647, 7.613938], [1.589216, 10.114102, 10.637247], [4.326482, 1.005253, 0.057096], [4.323586, 1.010446, 3.056695], [4.329002, 1.004935, 6.104648], [4.322769, 1.003364, 9.123986], [-1.395211, 10.910112, 3.072666], [-1.384793, 10.928434, 6.104648], [-1.399282, 10.894962, 9.127405], [0.052736, 4.861399, 1.527423], [0.027116, 4.802982, 4.578486], [0.031067, 4.786703, 7.61162], [2.935891, 7.164352, 1.505038], [2.917093, 7.130387, 4.578486], [2.914865, 7.145206, 7.629744], [2.912348, 7.098444, 10.724843], [0.160103, 1.889691, 12.190848], [0.162086, 1.958641, 15.240186], [0.16068, 1.903609, 18.281425], [2.757152, 2.034857, 12.215412], [2.771233, 2.069643, 15.240186], [2.758847, 2.053928, 18.279444], [2.749173, 1.892668, 0.073759], [0.094965, 5.959782, 12.206493], [0.070101, 5.927325, 15.240186], [0.099459, 5.961017, 18.263543], [2.85167, 6.026224, 12.137994], [2.874108, 6.006044, 15.240186], [2.876523, 6.018104, 18.299461], [2.859063, 6.159712, 0.06918], [0.19161, 9.895354, 12.153737], [0.172976, 9.863726, 15.240186], [0.177135, 9.878627, 18.282626], [2.736127, 10.060985, 12.13497], [2.782123, 9.974728, 15.240186], [2.769436, 9.983361, 18.30001], [2.747596, 10.059224, 0.079612], [4.294857, 0.048268, 10.620661], [4.286548, 0.042263, 13.721708], [4.297003, 0.039359, 16.759204], [4.291952, 0.080464, 19.863623], [1.587612, 3.89478, 13.728164], [1.595871, 3.897042, 16.759204], [1.535061, 3.84566, 19.714803], [4.249206, 3.953791, 10.840744], [4.203022, 4.02998, 13.740829], [4.205018, 4.008044, 16.759204], [4.283222, 3.988855, 19.651048], [-1.272452, 7.931925, 13.745112], [-1.260809, 7.925326, 16.759204], [-1.232426, 7.936209, 19.781608], [1.461706, 8.139688, 10.762129], [1.357002, 8.048819, 13.724532], [1.348338, 8.036327, 16.759204], [1.353187, 8.071223, 19.805906], [-1.356364, 11.869921, 13.710012], [-1.352794, 11.89401, 16.759204], [-1.356363, 11.854318, 19.812493], [2.970199, 4.045385, 12.261292], [2.997761, 4.069268, 15.240186], [2.986215, 4.0531, 18.236061], [-0.040191, 7.91102, 12.256872], [-0.053552, 7.864101, 15.240186], [-0.041324, 7.891945, 18.259774], [-0.014886, 7.898435, -0.035369], [1.321571, 1.811989, 10.640731], [1.364057, 1.865481, 13.709104], [1.369343, 1.897417, 16.759204], [1.307485, 1.832179, 19.835266], [1.588484, 10.057476, 13.702317], [1.574866, 10.035952, 16.759204], [1.57945, 10.085668, 19.839533], [4.328772, 1.039286, 12.17251], [4.347691, 1.07233, 15.240186], [4.328179, 1.057017, 18.298156], [-1.407866, 10.858185, 12.170779], [-1.403482, 10.861039, 15.240186], [-1.409586, 10.859136, 18.277645], [-1.401399, 10.87142, 0.052883], [0.015372, 4.870804, 10.728615], [0.019517, 4.906386, 13.718046], [0.019413, 4.894355, 16.759204], [0.035468, 4.945267, 19.785513], [2.924023, 7.019535, 13.69965], [2.924796, 7.039014, 16.759204], [2.937172, 7.089803, 19.801038]]}}, "run_times": ["r²SCAN relaxation of a strained layer in the DFT code, 2 runs (20 atoms): 23 to 24 s each on 16 vCPUs (AMD EPYC).", "r²SCAN bands and permittivity of a strained layer in the DFT code, 2 runs (20 atoms): 55 to 98 s each on 16 vCPUs (AMD EPYC).", "r²SCAN, HSE06, dielectric-dependent hybrid and spin–orbit levels of a strained layer in the DFT code, 2 runs (20 atoms): 77 to 137 s each on 16 vCPUs (AMD EPYC, Intel Xeon).", "r²SCAN relaxation of the superlattice (140 atoms): 146 s on 16 vCPUs (AMD EPYC)."]}